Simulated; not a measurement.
{"formula": "Bi2WO4(TeO3)2", "space_group": "C2/c", "property": "point defect", "of": {"defect": "Er on Bi's site"}, "method": {"name": "HSE06 supercell at one k-point, with the atoms held where r²SCAN+rVV10 left them after a search in PBEsol, and corrected for its size, with the 4f electrons of Er held in the core, as many as Er³⁺ has", "program": "VASP 6.6.1, with our DFT code for the band gap and the permittivities, and pydefect 0.10.1 for the correction", "known_error": "This sort of defect wasn't checked systematically, but donors' levels deeper than 0.1 eV were 0.3 eV from measured ones on average, and anion vacancies' 0.5 eV; any level at which the 4f shell of Er gains or loses an electron is missing, and so is any charge that needs one; it binds localised holes less deeply than our study in r²SCAN, by up to 2 eV in the widest gaps."}, "notes": ["Charges from +2 to −2 were calculated, in a supercell of 90 atoms whose images lie 10.4 Å apart. There, at one mean-value k-point, away from Γ, VASP relaxed 16 defect structures with PBEsol, and then, with r²SCAN+rVV10, the best at each charge that the defect held. A relaxation stops, often at its first step in the second functional, once it is predicted to gain under 4 meV more in the first or 8 meV in the second, and that gain is counted. One that runs out of steps may have up to 50 meV left. The size correction (after Kumagai and Oba) uses a static permittivity of 17 to 32 by axis.", "An electron that might trap itself beside it wasn't sought.", "The remaining notes are on the crystal's structure and ground state.", "Without spin–orbit coupling, a wide gap in r²SCAN+rVV10 of an oxide of Bi is typically within about 10% of the measured edge of absorption.", "With spin–orbit coupling a gap in r²SCAN+rVV10 is usually too narrow, so it needn't be nearer the real one than the gap without."], "caution": "Some of these results are doubtful; see the notes after them.", "structure": {"cell": {"a": 12.478, "b": 5.584, "c": 12.224, "beta": 91.19}, "sites": [["Bi", "8f", 0.0921, 0.2443, 0.0463], ["W", "4e", 0, 0.8142, 0.25], ["Te", "8f", 0.1928, 0.2682, 0.3581], ["O", "8f", 0.0021, 0.0961, 0.8998], ["O", "8f", 0.0761, 0.3942, 0.4383], ["O", "8f", 0.1101, 0.3849, 0.7409], ["O", "8f", 0.1156, 0.1096, 0.2453], ["O", "8f", 0.2186, -0.0024, 0.4499]], "relaxed_in": "r²SCAN+rVV10", "starting_structure": "a calculated one from the Materials Project"}, "values": {"stable_charges": null, "transition_levels": null}, "ground_state": {"method": "r²SCAN+rVV10", "program": "our DFT code", "energy_above_hull_meV_per_atom": 0, "magnetic_order": "none"}, "notes_on_the_results": {"notes": ["VASP then ran HSE06 on three of the defect's structures and on the perfect cell, with the atoms held. Those are the states that were stable in r²SCAN or might become so, and the hybrid hasn't tested any other charge. The valence-band top is the perfect cell's highest level, moved by r²SCAN's step from its k-point to the true top, and the gap of 3.9 eV is HSE06's by our DFT code. These values leave out spin–orbit coupling, which narrows the ground state's gap by 0.27 eV.", "Its levels in HSE06 aren't settled, since not every run finished soundly.", "Counting from the valence-band top, the study from r²SCAN+rVV10's energies, in the same gap, has (+1/0) at 0.32 eV. That study's energy at a charge of +1 isn't plain r²SCAN's, whose self-interaction tends to spread a carrier. The trapped hole's energy is taken from its orbital, as calculated in the same structure without that carrier.", "These further numbers aren't settled. By HSE06's own states, at +2 and 0, (+2/0) lies 0.10 eV above the valence-band top.", "The remaining notes are on the crystal's structure and ground state.", "The ground state's band edges weren't searched for again with spin–orbit coupling, so its gap with that may be too wide."]}, "run_times": {"this_property": ["Our DFT code, r²SCAN single point (30 atoms, 24 k-points): 17 s on 4 vCPUs (AMD EPYC).", "Our DFT code, r²SCAN single point (30 atoms, 108 k-points): 17 s on 16 vCPUs (AMD EPYC).", "Our DFT code, r²SCAN single point with band energies, 2 runs (30 atoms, 24 k-points): 10 s (bands at 44 k-points) and 10 s (bands at 12 k-points) on 16 vCPUs (AMD EPYC).", "Our DFT code, HSE06 single point with band energies (30 atoms, 24 k-points, bands at 1 k-point): 2.9 min on 16 vCPUs (AMD EPYC).", "Our DFT code, r²SCAN single point with band energies (30 atoms, 60 k-points, bands at 4 k-points): 19 s on 16 vCPUs (Intel Xeon).", "Our DFT code, r²SCAN DFPT Γ-point phonons, permittivity and Born charges with their ground state (30 atoms, 24 k-points, further k-points of its own for the field's response): 1.8 min on 16 vCPUs (Intel Xeon).", "pydefect, finite-size charge corrections, 21 runs: 2 to 6 s each on 4 vCPUs, summing to 56 s.", "Its runs, timed or not, include those on the perfect crystal, and the semilocal search for the defect's structures."]}}